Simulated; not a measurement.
{"formula": "UNpNiOs", "space_group": "F-43m", "property": "Mössbauer parameters", "of": {"nucleus": "237Np"}, "method": {"name": "r²SCAN", "program": "dft", "known_error": "In our tests its isomer shifts missed 6 measured ones by 6 mm/s on average, of a range of 92."}, "notes": ["The parameters are for atoms at rest. They are calculated with harder PAW data than usual. Velocities are for the γ ray of 59.54 keV. The coupling is eQVzz, for the ground level's tabulated quadrupole moment Q of +3886 mb (Stone, IAEA, INDC(NDS)-0833, 2021).", "The isomer shift is against NpAl₂, from the density at the nucleus by a straight line that is fitted to the measured shifts of 6 sites. So few sites, of which only one is in a metal, make the known error itself unsure. The one of Np(VI) was missed by 16 mm/s when it was left out of the fit. We haven't compared this nucleus's calculated couplings with measured ones.", "Spin–orbit coupling is left out, which can move the gradients at and beside U, Np and Os. In our tests it moved some heavy elements' by next to nothing, and Bi's in Bi₂Se₃ by over half.", "The gradients are those of the magnetic state, whose order, uneven filling of the orbitals or slight distortion can give a site a gradient or an asymmetry that the structure's symmetry forbids.", "The remaining notes are on the crystal's structure and ground state.", "A partly filled 5f shell has several states in r²SCAN, and a calculation can end in one that is up to 0.1 eV per atom above the lowest, with another gap and another ranking of the magnetic orders. In our tests, r²SCAN's volumes for metals with moments on uranium, plutonium or americium ran from 6% too small to 15% too large.", "The ground state's moments on uranium and neptunium are the spins alone, without the orbital moments that spin–orbit coupling brings. The real moments on uranium and neptunium, and their order, may be quite different, and in many such metals they vanish.", "DFT can miss strong correlation in the 5f bands of uranium and neptunium, so the real states at the Fermi level may be quite different.", "r²SCAN can give a metal moments that are too large, or that the real one lacks, and can choose the wrong order."], "values": {"sites": {"Np": {"isomer_shift_mm_per_s": -17, "quadrupole_coupling_mm_per_s": null}}}, "structure": {"cell": {"a": 6.366}, "sites": [["U", "4a", 0, 0, 0], ["Np", "4c", 0.25, 0.25, 0.25], ["Ni", "4b", 0.5, 0.5, 0.5], ["Os", "4d", 0.75, 0.75, 0.75]], "relaxed_in": "r²SCAN", "starting_structure": "a calculated one from the Open Quantum Materials Database"}, "ground_state": {"method": "r²SCAN", "program": "dft", "energy_above_hull_meV_per_atom": 0, "magnetic_order": "antiferromagnetic"}, "notes_on_the_results": {"notes": ["At Np the calculation gives a quadrupole coupling eQVzz of −2.19 mm/s, from Vzz = −1.12 along ⟨111⟩ (along its bonds to Ni and U) and η = 0, with Vzz in 10²¹ V/m².", "No quadrupole coupling is given as a value, since the f shell may be partly filled, and this calculation can't be relied on for which of its orbitals are filled.", "No hyperfine field is given, since at Np it usually comes mostly from the 5f electrons' orbital moment, which needs spin–orbit coupling.", "The structure's symmetry would allow no gradient at Np, but the magnetic order, or a distortion too slight to be shown, breaks that symmetry."]}, "run_times": {"this_property": ["r²SCAN single point with electric field gradients, 2 runs (8 atoms, spin-polarised, 800 eV cutoff): 4.8 min (1,372 k-points) and 6.0 min (2,916 k-points) on 16 vCPUs (Intel Xeon)."]}}